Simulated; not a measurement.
{"formula": "AgAuCl4", "space_group": "C2/c", "property": "Seebeck coefficient against doping and temperature", "of": {"carriers": "electrons"}, "method": {"name": "Boltzmann equation at a constant relaxation time, on r²SCAN's bands with spin–orbit coupling and without rVV10", "program": "The DFT code and BoltzTraP2 26.3.1", "known_error": "In our tests on 18 doped crystals with gaps under 1 eV in r²SCAN, it missed 76 measured coefficients by 24 μV/K in the median, and nine in ten by under 100. Our checks add no k-points between the lines that a note describes, so a value can occasionally be off by several times what they show, above all where many bands cross near an edge, as in a supercell."}, "notes": ["Each mass is that of one parabolic band with as many electrons and the same conductivity or Seebeck coefficient. Those are of the electrons alone, and count the undoped crystal's own among them.", "The values without an axis are for grains of all orientations side by side. In so low a symmetry the axes are the conductivity's principal ones, which are found anew at each doping and temperature.", "While one sign of carrier conducts, the coefficient depends on how the relaxation time changes with energy, and not on its length. The second set of values has scattering in proportion to the density of states, which in doped crystals missed measurements by more, nearly always falling short, and sometimes had the wrong sign.", "The highest power factor is sought among the dopings of 10¹⁷ to 10²¹ per cm³ that give the coefficient the carriers' own sign, and leave the Fermi level within 0.5 eV of the gap.", "Doping only moves the Fermi level in the static crystal's bands, which is crude at 10²¹ per cm³. Phonon drag and polarons are left out, and whether the crystal can be so doped or so heated isn't calculated.", "The remaining notes are on the crystal's structure and ground state.", "r²SCAN+rVV10 puts Cu's and Ag's filled d levels too high, so such a compound's gap is typically 1 to 2 eV too narrow, and can close."], "caution": "Some of these results are doubtful; see the notes after them.", "values": {"net_doping_per_cm3": [1e+18, 1e+19, 1e+20, 1e+21], "seebeck_coefficient_microvolt_per_K": {"300 K": [-537, -340, -156, -34], "600 K": [-606, -428, -236, -78], "900 K": [-233, -397, -288, -112]}, "seebeck_coefficient_with_scattering_by_density_of_states_microvolt_per_K": {"300 K": [-490, -293, -112, 22], "600 K": [-560, -371, -177, -5], "900 K": [-371, -386, -226, -41]}, "seebeck_coefficient_by_axis_microvolt_per_K": {"best conducting": {"300 K": [-535, -338, -155, -42], "600 K": [-619, -430, -238, -88], "900 K": [-372, -444, -293, -120]}, "second": {"300 K": [-539, -342, -158, null], "600 K": [-602, -427, -233, null], "900 K": [-201, -372, -280, -100]}, "third": {"300 K": [-544, -346, -159, -30], "600 K": [-555, -426, -233, -67], "900 K": [null, -241, -277, -99]}}, "conductivity_over_relaxation_time_1e18_per_ohm_m_s": {"300 K": [0.023, 0.23, 2.2, 14], "600 K": [0.019, 0.19, 1.8, 11], "900 K": [0.09, 0.16, 1.3, 8.8]}, "conductivity_over_relaxation_time_by_axis_1e18_per_ohm_m_s": {"best conducting": {"300 K": [0.039, 0.39, 3.7, 23], "600 K": [0.032, 0.31, 3.0, 20], "900 K": [0.13, 0.27, 2.2, 16]}, "second": {"300 K": [0.024, 0.24, 2.3, 14], "600 K": [0.02, 0.19, 1.8, 11], "900 K": [0.097, 0.17, 1.3, 8.5]}, "third": {"300 K": [0.0067, 0.067, 0.66, 4.0], "600 K": [0.0059, 0.055, 0.52, 3.2], "900 K": [0.043, 0.055, 0.37, 2.4]}}, "undoped_seebeck_coefficient_microvolt_per_K": {"600 K": -261, "900 K": -189}, "undoped_seebeck_coefficient_with_scattering_by_density_of_states_microvolt_per_K": {"600 K": -488, "900 K": -357}, "undoped_seebeck_coefficient_by_axis_microvolt_per_K": {"best conducting": {"600 K": -459, "900 K": -331}, "second": {"600 K": -289, "900 K": -174}, "third": {"600 K": 278, "900 K": 172}}, "undoped_conductivity_over_relaxation_time_1e18_per_ohm_m_s": {"600 K": 0.0043, "900 K": 0.086}, "undoped_conductivity_over_relaxation_time_by_axis_1e18_per_ohm_m_s": {"best conducting": {"600 K": 0.006, "900 K": 0.12}, "second": {"600 K": 0.0045, "900 K": 0.092}, "third": {"600 K": 0.0024, "900 K": 0.044}}, "undoped_carriers_of_each_sign_per_cm3": {"600 K": 1.6e+17, "900 K": 4.6e+18}, "fermi_level_above_the_conduction_band_bottom_eV": {"300 K": [-0.1, -0.04, 0.04, 0.2], "600 K": [-0.26, -0.14, -0.01, 0.17], "900 K": [-0.32, -0.26, -0.09, 0.13]}, "conductivity_mass_in_electron_masses": {"300 K": [1.2, 1.2, 1.3, 2.0], "600 K": [1.5, 1.5, 1.6, 2.5], "900 K": [2.1, 2.1, 2.2, 3.2]}, "seebeck_mass_in_electron_masses": {"300 K": [1.4, 1.4, 1.4, 1.1], "600 K": [1.4, 1.4, 1.4, 1.4], "900 K": [1.4, 1.4, 1.4, 1.4]}, "highest_power_factor_over_relaxation_time_1e10_W_per_m_K2_s": {"300 K": 5.4, "600 K": 11, "900 K": 14}, "doping_at_that_power_factor_per_cm3": {"300 K": 1e+20, "600 K": 2e+20, "900 K": 4e+20}, "seebeck_coefficient_at_that_power_factor_microvolt_per_K": {"300 K": -148, "600 K": -168, "900 K": -181}, "gap_of_these_bands_eV": 0.76}, "structure": {"cell": {"a": 12.405, "b": 4.024, "c": 13.041, "beta": 117.84}, "sites": [["Ag", "4e", 0, 0.4836, 0.25], ["Au", "4a", 0, 0, 0], ["Cl", "8f", 0.1206, 0.016, 0.4087], ["Cl", "8f", 0.1404, 0.3197, 0.6502]], "relaxed_in": "r²SCAN+rVV10", "starting_structure": "a measured one from the Crystallography Open Database"}, "ground_state": {"method": "r²SCAN+rVV10", "program": "dft", "energy_above_hull_meV_per_atom": 0, "magnetic_order": "none"}, "notes_on_the_results": {"notes": ["The undoped crystal's own electrons and holes change the coefficient by 10 μV/K or more up to 10¹⁸ per cm³ at 600 K and up to 10¹⁹ at 900 K, and the second set's often at heavier doping and lower temperature too. Those values hang on the gap, and on giving electrons and holes the same relaxation time. r²SCAN usually makes a gap too narrow. HSE06 gives these bands a gap of 1.83 eV.", "The bands have a gap of 0.76 eV, against a gap of 0.72 eV without spin–orbit coupling.", "Within 0.3 eV of their bottom, the conduction bands have minima at the zone-boundary point k = (1, 0, 0) (one valley). Here k is in the reciprocal axes of the conventional cell. Valleys with a barrier of under 15 meV between them count as one. Where two bands cross, the interpolation can make the crossing look like a valley.", "The sums count the calculated bands' states within 1.2 eV of the band edges, with BoltzTraP2's limit on the Fermi function's argument (fd._FD_XMAX) set to 60. For the second set, our script finds the mean squared velocity at each energy in bins of 0.005 meV, on up to eight randomly shifted k-meshes.", "BoltzTraP2 interpolated the bands from 465 k-points that symmetry leaves distinct, and misses further points near the edges by about 1 meV. The crystal's lattice planes lie up to 11.5 Å apart, so each k-point near a band edge was put on a line of 12 across the zone, at right angles to those planes. As a check, the sums were repeated with lines of half as many, and with a Fourier series that is smoother from one line to the next, each time with other random shifts. That changes the given tables of Seebeck coefficients and conductivities by 5% or less, with a coefficient's size taken as at least 86 μV/K and at most 500. Any that it changes by over 5%, or doesn't give, is null, as is an axis's coefficient wherever its conductivity is. So is any mass or power factor that rests on one, or itself changes by over 10%, or whose best doping isn't settled.", "The undoped values hang on the gap, and the coefficient above all on the assumption that electrons and holes have the same relaxation time. At 300 K so few carriers cross the gap that they aren't given."]}, "run_times": {"this_property": ["r²SCAN single point, 2 runs (12 atoms): 18 s (36 k-points) and 40 s (162 k-points) on 4 vCPUs (AMD EPYC).", "r²SCAN single point with band energies (12 atoms, 108 k-points, bands at 146 k-points): 13 s on 16 vCPUs (AMD EPYC).", "r²SCAN single point with band energies (12 atoms, 108 k-points, bands at 5 k-points): 27 s on 4 vCPUs (AMD EPYC).", "r²SCAN+SOC single point with band energies, 2 runs (12 atoms, 100 k-points): 33 s (bands at 50 k-points) and 41 s (bands at 119 k-points) on 16 vCPUs (AMD EPYC).", "r²SCAN+SOC single point with band energies, 2 runs (12 atoms, 100 k-points, bands at 165 k-points): 3.6 to 5.0 min each on 16 vCPUs (Intel Xeon).", "BoltzTraP2, band interpolation and Boltzmann transport, 3 runs (12 atoms, 9 bands): from 10 s (236 irreducible k-points) to 13 s (465 irreducible k-points) on 4 vCPUs (AMD EPYC), summing to 35 s.", "BoltzTraP2, band interpolation and search for valleys (12 atoms, 9 bands, 141 irreducible k-points): 3 s on 4 vCPUs (AMD EPYC).", "Together these used 2.8 vCPU-hours."]}}